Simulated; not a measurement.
{"formula": "Ca5Pd4Pt", "space_group": "P4/mmm", "property": "Bader charges", "method": {"name": "r²SCAN, with Bader's analysis of the density", "program": "our DFT code", "known_error": "In our tests on over 100 crystals, our DFT code's and VASP's mean charges of an element differed by 0.01 e in the median, and by about 0.3 e at most, in perchlorates, where our DFT code's match a calculation with all the electrons."}, "notes": ["Sites are numbered by element in the order of the structure's list, and are given only where an element's atoms differ by 0.05 e or more.", "A Bader charge is not an oxidation state: in a salt it's usually smaller, and in an alloy it also counts how the atoms share the space.", "Our own script averages the atoms' charges, and gives any maximum of the density on a bond between two like atoms of a non-metal or metalloid to those atoms.", "Electrons between the atoms, as in an electride, count as an atom's unless the density has a maximum there.", "The values leave out spin–orbit coupling."], "values": {"mean_charges_e": {"Ca": 1.34, "Pd": -1.3, "Pt": -1.49}, "charges_of_unlike_sites_e": {"Pd1": -1.33, "Pd2": -1.28}, "mean_basin_volumes_Å3": {"Ca": 13.3, "Pd": 29.3, "Pt": 30.1}}, "structure": {"cell": {"a": 3.499, "c": 17.449}, "sites": [["Ca", "1a", 0, 0, 0], ["Ca", "2g", 0, 0, 0.2011], ["Ca", "2g", 0, 0, 0.4031], ["Pd", "2h", 0.5, 0.5, 0.1005], ["Pd", "2h", 0.5, 0.5, 0.3011], ["Pt", "1d", 0.5, 0.5, 0.5]], "relaxed_in": "r²SCAN", "starting_structure": "a calculated one from the Alexandria database"}, "ground_state": {"method": "r²SCAN", "program": "our DFT code", "energy_above_hull_meV_per_atom": 19, "magnetic_order": "none"}, "run_times": {"this_property": ["Our DFT code, r²SCAN single point with Bader charges (10 atoms, 392 k-points): 35 s on 4 vCPUs (AMD EPYC)."]}}